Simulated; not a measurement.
{"formula": "MnInBr3", "space_group": "Pnma", "property": "electronic permittivity and Born charges", "method": {"name": "HSE06 perturbation theory, with the ions held, on the structure from r²SCAN+U+rVV10 (U = 1.7 eV on Mn), in its magnetic order", "program": "dft", "known_error": "In our tests of HSE06 on 15 magnetic insulators, beside four in which it gave no value or didn't finish, the electronic permittivity was typically 6% from the measured one, and no crystal's mean error was much over 10%, except in two compounds of Eu, whose values were 20 and 51% too high."}, "notes": ["The indices and the reflectance, at normal incidence, hold well below the gap and above the vibrations, and the polarisability is by Clausius and Mossotti's relation. A single permittivity is a mean over directions, and the single index and the reflectance follow from the mean electronic permittivity. The principal indices are listed lowest first, and the birefringence is their spread.", "Tensors have x along a and y in the plane of a and b, and a Born tensor is that of the atom at its site's listed position, with a row for each direction of the field. An element's sites are numbered in the structure's order.", "The structure's stability wasn't tested in HSE06.", "The remaining notes are on the crystal's structure and ground state.", "In our tests on five chlorides and bromides, the gap in r²SCAN with a U was up to 1.5 eV too narrow.", "r²SCAN+U+rVV10 can choose the wrong magnetic order, or give one to a crystal that really has none."], "caution": "Some of these results are doubtful; see the notes after them.", "structure": {"cell": {"a": 9.398, "b": 3.961, "c": 15.195}, "sites": [["Mn", "4c", 0.1626, 0.25, 0.0559], ["In", "4c", 0.4611, 0.25, 0.8245], ["Br", "4c", 0.0241, 0.25, 0.8967], ["Br", "4c", 0.1706, 0.25, 0.4965], ["Br", "4c", 0.2792, 0.25, 0.2118]], "relaxed_in": "r²SCAN+U+rVV10 (U = 1.7 eV on Mn)", "starting_structure": "a calculated one from the Materials Project"}, "values": {"electronic_permittivity": 4.79, "refractive_index": 2.19, "principal_refractive_indices": [2.162, 2.201, 2.202], "birefringence": 0.04, "reflectance_below_the_gap": 0.139, "electronic_polarisability_Å3_per_formula_unit": 18.8, "electronic_permittivity_tensor": [[4.84, 0, 0], [0, 4.85, 0], [0, 0, 4.67]], "born_charges_e": [{"site": "Mn", "mean": 2.46, "tensor": [[2.39, 0, 0.3], [0, 2.72, 0], [0.19, 0, 2.27]]}, {"site": "In", "mean": 2.21, "tensor": [[2.5, 0, 0.18], [0, 1.91, 0], [0.23, 0, 2.23]]}, {"site": "Br1", "mean": -1.38, "tensor": [[-1.3, 0, -0.27], [0, -1.3, 0], [-0.16, 0, -1.53]]}, {"site": "Br2", "mean": -1.56, "tensor": [[-1.41, 0, -0.27], [0, -1.76, 0], [-0.17, 0, -1.51]]}, {"site": "Br3", "mean": -1.74, "tensor": [[-2.19, 0, 0.3], [0, -1.57, 0], [0.17, 0, -1.46]]}]}, "ground_state": {"method": "r²SCAN+U+rVV10", "program": "dft", "energy_above_hull_meV_per_atom": 0, "magnetic_order": "antiferromagnetic"}, "notes_on_the_results": {"notes": ["Those differ slightly, which adds to the error of any difference between the runs, and can by itself fail a check.", "The field's first k-mesh was too coarse, so HSE06's response is from a finer one."]}, "run_times": {"this_property": ["HSE06 single point (20 atoms, 8 k-points, spin-polarised): 58 s on 16 vCPUs (Intel Xeon).", "HSE06 DFPT permittivity and Born charges with their ground state (20 atoms, 8 k-points, spin-polarised): 22 min on 32 vCPUs (Intel Xeon).", "PBEsol+U single point (20 atoms, 20 k-points, spin-polarised): 16 s on 4 vCPUs (Intel Xeon Gold 6455B).", "PBEsol+U single point (20 atoms, 72 k-points, spin-polarised): 14 s on 16 vCPUs (AMD EPYC).", "PBEsol+U single point with band energies, 5 runs (20 atoms, 72 k-points, spin-polarised): from 11 s (bands at 9 k-points) to 45 s (bands at 48 k-points) on 16 vCPUs, summing to 1.9 min.", "PBEsol+U DFPT permittivity and Born charges with their ground state (20 atoms, 8 k-points, spin-polarised): 88 s on 16 vCPUs (AMD EPYC).", "PBEsol+U DFPT permittivity and Born charges with their ground state (20 atoms, 36 k-points, further k-points of its own for the field's response, spin-polarised): 3.3 min on 16 vCPUs (Intel Xeon).", "HSE06 DFPT permittivity and Born charges with their ground state (20 atoms, 32 k-points, further k-points of its own for the field's response, spin-polarised): 32 min on 32 vCPUs (Intel Xeon).", "Together these used 31 vCPU-hours."]}}